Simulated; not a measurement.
{"fragment": "cyclo[CCCCHCH]", "formula": "C5H2", "face": "Ti₅Si₃(0001)", "about": "Part of a network of reactions for the thermal atomic layer deposition of Ti5Si3 on itself. The slab was cut from the crystal at rev-vdW-DF2's lattice (a = 7.444, c = 5.105 Å), and is 7.7 Å thick, with its lowest 53% of atoms held and Si and Ti outermost. In rev-vdW-DF2 it had the lowest surface energy of 13 endings of 3 low-index faces that aren't polar, each in its smallest cell, at chemical potentials midway between those of the film's equilibria with its two neighbouring solids. It's a magnet in rev-vdW-DF2, with up to 0.3 μB on an atom, and the learned potentials that proposed its structures take no spin. In rev-vdW-DF2's tests of this slab with Cl, CO and an adatom, a finer k-mesh than the energies' moved an energy of adsorption by up to 0.005 eV (0.2%), and more held layers by 0.08 eV (3.8%), where the percentages are of those energies' mean size. The moments lie in the slab's held underside, and the calculated crystal has none. They vary by a few μB a cell with the method and the k-mesh, at little cost in energy. r²SCAN+rVV10 would make the clean slab a stronger magnet, and 10 meV an atom lower than without spin, but that state isn't used.", "method": "Plane-wave PAW DFT. rev-vdW-DF2 made the structures and vibrations, from starts that learned potentials proposed, and r²SCAN+rVV10, optB88-vdW and RPBE are single points on those structures. optB88-vdW is close kin to rev-vdW-DF2, so their agreement shows little, and RPBE has no dispersion, so it binds large fragments too weakly. A star marks what is adsorbed. Each fragment is alone in its cell on a clean face, where a film that grows is crowded and rough. Energies are electronic, with no zero-point energy unless they say so. The slab is Ti54Si36, with its lowest 48 atoms held, in a cell of 1.44 nm² by 25 Å, with a dipole correction. Its k-mesh is 2×2 shifted for structures and 3×3 shifted for energies, which are extrapolated from a Gaussian smearing of 0.2 eV. Each energy had a search for lower electronic states. rev-vdW-DF2's also tested for a magnet, and the other methods have spin only where it found one. Free molecules and solids were relaxed in rev-vdW-DF2 too, in cells and meshes of their own, and each method has one cutoff for them and the slab. Atoms count as bonded within 1.22 times the sum of their covalent radii plus 0.1 Å, and hollows of different stacking aren't told apart. Wavenumbers are with the slab held still, so by the reduced mass the stretch of a bond to one of its atoms is too low, by up to about half where that atom is much the lighter.", "search": "The learned potential PET-MAD relaxed 112 starts, which were made by docking it at random sites. It then tried 96 changes to the lowest. Another learned potential relaxed 144 more starts. DFT relaxed 2 of the proposed structures.", "known_errors": ["Against 9 binding energies of H, O and small molecules on Ru, Rh and Ir, derived from measurements, the mean absolute error was 0.33 eV (29% of the mean size) in rev-vdW-DF2, 0.49 (43%) in r²SCAN+rVV10, 0.33 (29%) in optB88-vdW and 0.29 (25%) in RPBE. In rev-vdW-DF2, all of them were too strong. RPBE's error is mostly that of NH₃ and two alkanes, which it binds too weakly or not at all. In rev-vdW-DF2, 7 differences between them of over 0.2 eV (0.61 on average) were 25% off, and 100% had the right sign. So rev-vdW-DF2 missed our pass mark (0.2 eV and 25%, with differences under 50% off and 85% right in sign). Trends between faces are barely tested. No measured case had a halogen, a precursor or a large ligand, or was on Mo or a compound.", "A random 75 early fragments were searched again, about three times as hard and from another seed. In rev-vdW-DF2 that found a state over 0.1 eV lower (3% of a mean formation energy) in 6 of them, by at most 0.8 eV. The larger ones among them had had about 50 to 65 starts on PET-MAD, where later ones have 112."], "first_starts_that_became_something_else_on_PET-MAD": {"CHCHCCC*": 1, "cyclo[C(CHCH)CC]*": 1}, "formation_energy_eV": {"reaction": "5 CH4(g) → cyclo[CCCCHCH]* + 9 H2(g)", "rev-vdW-DF2": 4.23, "r²SCAN+rVV10": 5.0, "optB88-vdW": 4.35, "RPBE": 6.06, "range": "1.83 eV, 37% of their mean size (0.77 eV without RPBE)", "signs": "agree"}, "in_rev-vdW-DF2": {"bonded": "C to 3 Ti; C to 1 Si and 2 Ti (×2); C to 1 Ti (×2)", "bonds_to_the_slab_Å": {"C1–Ti(s)": [2.08, 2.08, 2.19], "C2–Si(s)": [2.03], "C2–Ti(s)": [2.23, 2.26], "C3–Ti(s)": [2.39], "C5–Ti(s)": [2.39], "C7–Si(s)": [2.03], "C7–Ti(s)": [2.23, 2.26]}, "own_bonds_Å": {"C1–C2": 1.45, "C2–C3": 1.45, "C3–H4": 1.09, "C3–C5": 1.41, "C5–H6": 1.09, "C1–C7": 1.45, "C5–C7": 1.45}, "bader_charge_e": -2.38, "bader_charges_e": {"C1": -0.76, "C2": -0.79, "C3": -0.09, "H4": 0.06, "C5": -0.09, "H6": 0.07, "C7": -0.79}, "work_function_eV": {"clean": 4.54, "with_it": 4.39}, "d_band_centre_of_the_bonded_atoms_when_clean_eV": 0.95, "moment_of_the_cell_μB": {"clean": 2.07, "with_it": 1.76}, "largest_move_of_a_slab_atom_Å": 0.22, "wavenumbers_cm-1": "198 218 298 327 382 405 581 640 794 821 846 869 1026 1047 1071 1148 1154 1315 1342 3107 3121", "poses_and_their_eV_above_it_on_the_structures_mesh": [["C to 3 Ti; C to 1 Si and 2 Ti (×2); C to 1 Ti (×2)", 0.0], ["C to 1 Si and 2 Ti; C to 1 Si and 1 Ti; C to 1 Ti (×2); C to 3 Ti", 1.67]], "structure_Å": "C1 0.00 0.00 0.88; C2 -1.19 -0.71 1.32; C3 -0.70 -1.76 2.19; H4 -1.33 -2.50 2.68; C5 0.71 -1.76 2.19; H6 1.34 -2.50 2.68; C7 1.19 -0.71 1.32; Ti(s) 0.00 -1.97 -0.09; Ti(s) -1.51 0.96 -0.18; Ti(s) 1.51 0.96 -0.18; Si(s) -2.56 -1.38 -0.02; Si(s) 2.56 -1.38 -0.02"}, "doubts": ["Some of these results are doubtful; see the notes after them."], "notes_on_the_results": {"doubts": ["It has no spin in r²SCAN+rVV10, which would make the slab a stronger magnet. Its energy includes rev-vdW-DF2's change with spin less the clean slab's, of 0.00 eV.", "It had the program's warning on its electronic state: unconfirmed state."]}, "run_times": ["a search for a fragment's poses with the learned potential PET-MAD (97 atoms): 537 s on 16 vCPUs (AMD EPYC).", "relaxations with a learned potential, and not DFT (97 atoms): 23 s on one shared H100.", "rev-vdW-DF2 relaxation of a slab, 3 runs (90 to 97 atoms): 360 to 851 s each on 16 vCPUs (AMD EPYC, Intel Xeon).", "rev-vdW-DF2 single point on a slab, with a search for lower electronic states, 5 runs (90 to 97 atoms): 38 to 9,352 s each on 16 vCPUs (AMD EPYC, Intel Xeon).", "r²SCAN+rVV10 single point on a slab, with a search for lower electronic states, 2 runs (90 to 97 atoms): 226 to 334 s each on 16 vCPUs (AMD EPYC, Intel Xeon).", "optB88-vdW single point on a slab, with a search for lower electronic states, 2 runs (90 to 97 atoms): 889 to 1,124 s each on 16 vCPUs (AMD EPYC).", "RPBE single point on a slab, with a search for lower electronic states, 2 runs (90 to 97 atoms): 1,175 to 1,580 s each on 16 vCPUs (AMD EPYC).", "rev-vdW-DF2 force constants of an adsorbate by finite differences in the DFT code, 2 runs (97 atoms): 725 to 2,912 s each on 16 vCPUs (AMD EPYC, Intel Xeon)."]}